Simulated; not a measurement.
{"material": "amorphous SiO₂/largely crystalline HfO₂ with an oxide layer of 50% In and 50% Sr", "family": "dipole layers between amorphous silica and largely crystalline hafnia", "design": {"dopant": "Sr", "codopant": "In", "share": 50}, "added_cations_1e14_per_cm2": {"In": 3.63, "Sr": 3.63}, "method": "Learned potentials made this structure. NEP89 quenched the two films, and PET-MAD relaxed them, and then, with every mass set to 25 u, melted the middle of the stack at 5000 K, held it at 3200 K for 4.5 ps, cooled it to 1400 K in 9 ps and then to 100 K, and relaxed it. r²SCAN at 500 eV (PAW, Γ point, dipole correction) then relaxed it for up to 12 steps, towards 0.12 eV/Å. Atoms tagged 0 stayed where the potentials put them, and those tagged 2 moved as one body. The undoped stacks' and crystalline oxides' values were calculated beforehand in the DFT code, with the same PAW files. A threshold shift is the vacuum step of a blank, which is the same stack with a layer of HfO₂, less this stack's.", "check_against_measurements": "This method missed its check: for six elements, differences between mean shifts were 0.32 V off, where 0.25 was allowed and predicting no change gives 0.44. That supports a large change's direction, and not its size. The other quantities are unchecked. No measured shift was compared for In. Measured with Sr alone, in other stacks: the most negative of five caps of unknown dose (Kirsch et al., Applied Physics Letters, 2008), whose shifts were 0.25 to 0.6 V in size (Sivasubramani et al., VLSI Symposium 2007).", "limits": "There is no silicon channel, gate metal or fixed charge, and the layer was put at the interface by hand. The potentials have no explicit long-range electrostatics. PET-MAD's energies favour large dipoles more than r²SCAN's do, so it probably exaggerates differences between layers. The slab's free faces can set its gap. The melt's height is fixed by an assumed volume for each oxide, which the added thickness mostly repeats.", "note": "This is one small glass. Its step scatters from glass to glass by 0.6 to 1.2 V, depending on the layer, so only the mean of many is a prediction. A state's shares are as the DFT code divides it among the atoms, and another division would give other shares.", "zero_of_the_shifts": "The blank only adds HfO₂ to HfO₂, which should shift nothing, yet its vacuum step lies 0.26 ± 0.05 V from that of the stack with no layer, for an unknown cause. So the zero of these shifts is unsure by about that much, and those from the blank were mostly more negative than the measured ones.", "threshold_shift_of_all_cells_V": {"mean": -0.814, "standard_error": 0.07, "cells": 127, "mean_from_the_stack_with_no_layer": -0.549}, "r2SCAN": {"vacuum_step_hafnia_less_silica_eV": -0.808, "slab_gap_eV": 3.595, "highest_filled_state_shares": {"Si": 0.0, "O": 0.95, "Hf": 0.05, "In": 0.0, "Sr": 0.0}, "lowest_empty_state_shares": {"Si": 0.05, "O": 0.59, "Hf": 0.04, "In": 0.3, "Sr": 0.02}, "threshold_shift_V": -1.025, "largest_force_left_eV_per_angstrom": 0.086, "dopants": {"In": {"effective_coordination_number": 4.13, "oxygen_bond_angstrom": 2.066, "share_of_its_oxygens_on_Si": 0.64, "share_of_its_oxygens_on_Hf": 0.5}, "Sr": {"effective_coordination_number": 5.54, "oxygen_bond_angstrom": 2.54, "share_of_its_oxygens_on_Si": 0.52, "share_of_its_oxygens_on_Hf": 0.57}}, "Si_O_Si_bridges": 40, "oxygens_on_one_Si": 16, "O_O_bonds": 0}, "structure_from_the_learned_potentials": {"cell_angstrom": [10.5, 10.5, 29.0], "elements": "Si O O O O Si O Si O O O O O O O O Si O O O O Si Si O Si Si Si Si O O O O O O O O O Si O O O Si Si O O O Si O Si Si Si Si O O Si O O O O O O O Si Si O O Si Si O Si O O Hf O O O Hf O O Hf O Hf Hf Hf O O O Hf Hf Hf O O O O O O O O O O O Hf O Hf Hf O O O Hf Hf O Hf O Hf O O O O O Hf Hf O O O O O Hf O O O O Hf Hf O Hf O O O O O O O Hf Hf O In Sr Sr Sr In O In O O Sr O In O O O O O", "tags": "111110011001101000000000011101110111111111001001100110110110101100000001212111111121211212121212122122221121111111212222212221112212211122221222111111111111111111", "positions_angstrom": [[2.566, 9.869, 11.045], [5.749, 3.27, 10.528], [10.238, 9.15, 12.433], [1.44, 10.41, 10.045], [3.969, 10.487, 10.405], [8.188, 0.898, 6.815], [1.486, 5.811, 5.166], [1.897, 0.358, 14.074], [0.465, 6.79, 11.492], [5.612, 6.841, 7.162], [10.018, 4.666, 8.425], [8.363, 3.28, 10.118], [0.657, 1.473, 13.79], [2.063, 1.444, 7.786], [8.662, 9.114, 10.422], [3.98, 1.221, 5.837], [5.26, 0.381, 6.408], [0.76, 6.857, 7.481], [5.217, 0.581, 8.008], [10.128, 4.132, 5.919], [8.543, 2.496, 7.141], [6.962, 6.324, 7.961], [1.515, 7.2, 6.075], [6.756, 0.891, 6.002], [4.861, 9.972, 9.116], [1.988, 6.687, 10.983], [9.582, 2.315, 10.565], [7.496, 8.212, 16.397], [9.312, 0.175, 5.84], [3.064, 5.956, 11.921], [7.334, 5.099, 11.679], [1.27, 9.778, 15.047], [3.102, 7.544, 6.288], [0.05, 3.078, 11.665], [4.243, 9.008, 13.994], [2.423, 0.067, 12.503], [6.239, 9.438, 9.756], [0.698, 2.999, 13.148], [3.173, 1.068, 14.854], [10.417, 1.784, 9.253], [6.671, 5.409, 9.262], [8.951, 9.942, 11.79], [1.259, 4.335, 5.879], [4.125, 8.691, 8.423], [1.814, 5.842, 9.614], [7.865, 5.227, 7.095], [2.407, 1.551, 6.155], [8.751, 6.971, 12.843], [7.389, 6.118, 12.899], [0.943, 5.465, 8.302], [9.067, 4.085, 7.174], [7.713, 9.16, 9.125], [7.906, 9.984, 12.999], [0.387, 9.993, 7.705], [10.255, 7.532, 12.736], [0.612, 7.181, 14.045], [1.448, 0.438, 5.459], [9.156, 0.985, 11.375], [5.366, 1.574, 16.315], [7.754, 7.709, 8.394], [0.14, 4.071, 14.269], [8.077, 10.421, 8.16], [6.99, 4.215, 10.36], [4.622, 1.889, 14.914], [0.643, 8.482, 5.522], [5.111, 9.277, 6.083], [0.287, 9.986, 6.082], [4.492, 8.036, 6.967], [2.027, 2.975, 5.422], [0.948, 0.635, 8.706], [1.867, 4.512, 7.382], [7.367, 5.142, 14.231], [8.32, 9.617, 22.296], [3.472, 5.99, 20.132], [4.439, 9.61, 23.782], [6.155, 5.677, 19.309], [1.909, 9.334, 18.759], [1.587, 5.972, 16.426], [0.289, 9.901, 19.74], [2.3, 4.469, 15.073], [1.092, 7.402, 19.463], [9.645, 8.1, 19.449], [0.485, 0.856, 23.393], [7.624, 5.738, 17.951], [7.205, 0.868, 22.013], [8.161, 2.366, 15.668], [3.204, 7.991, 17.901], [5.736, 0.863, 23.406], [0.107, 7.352, 15.967], [3.077, 6.102, 22.302], [5.679, 2.534, 19.094], [1.63, 9.604, 23.82], [8.546, 3.901, 18.118], [4.439, 6.105, 23.784], [9.29, 5.9, 16.511], [1.632, 6.101, 23.821], [4.298, 3.482, 14.79], [6.884, 6.117, 23.834], [1.634, 2.602, 23.82], [5.449, 10.182, 18.611], [4.489, 4.361, 21.818], [0.487, 7.854, 23.397], [4.485, 0.858, 21.821], [0.486, 4.354, 23.396], [7.002, 2.298, 17.382], [0.217, 8.657, 17.501], [4.442, 2.613, 23.775], [6.538, 6.872, 16.414], [2.053, 2.831, 18.318], [4.388, 0.877, 19.616], [2.761, 0.757, 18.222], [9.325, 0.832, 19.639], [8.929, 6.08, 19.742], [4.727, 4.321, 19.678], [9.732, 0.868, 21.809], [3.539, 4.425, 18.049], [9.736, 7.862, 21.813], [4.489, 7.853, 21.824], [9.689, 9.617, 23.767], [5.736, 4.364, 23.408], [8.322, 6.117, 22.302], [8.837, 8.318, 15.495], [7.207, 7.865, 22.016], [6.885, 2.615, 23.828], [6.882, 9.615, 23.825], [8.008, 7.941, 17.997], [9.779, 4.079, 19.663], [8.359, 9.541, 20.198], [1.958, 0.854, 22.005], [9.691, 6.112, 23.775], [8.496, 2.58, 20.285], [8.32, 2.618, 22.297], [3.075, 9.604, 22.303], [3.268, 9.649, 20.224], [2.339, 6.174, 18.438], [8.357, 0.895, 17.913], [9.734, 4.365, 21.812], [1.963, 7.852, 22.012], [7.207, 4.37, 22.018], [1.959, 4.353, 22.007], [3.238, 2.705, 20.11], [9.693, 2.613, 23.769], [5.738, 7.861, 23.411], [3.075, 2.605, 22.298], [6.139, 7.137, 13.06], [8.883, 4.208, 15.386], [4.126, 2.512, 11.837], [4.251, 9.715, 16.437], [9.391, 0.258, 15.463], [5.577, 5.207, 15.35], [2.233, 3.488, 13.186], [6.105, 9.726, 13.738], [6.637, 9.475, 15.852], [6.526, 4.293, 16.882], [5.37, 8.008, 19.62], [1.057, 4.607, 18.919], [4.042, 7.177, 13.194], [1.851, 3.1, 16.375], [0.288, 2.222, 19.107], [2.593, 8.255, 11.014], [5.43, 1.299, 13.637], [3.762, 5.965, 14.864]]}, "structure_after_r2SCAN": {"cell_angstrom": [10.5, 10.5, 29.0], "elements": "Si O O O O Si O Si O O O O O O O O Si O O O O Si Si O Si Si Si Si O O O O O O O O O Si O O O Si Si O O O Si O Si Si Si Si O O Si O O O O O O O Si Si O O Si Si O Si O O Hf O O O Hf O O Hf O Hf Hf Hf O O O Hf Hf Hf O O O O O O O O O O O Hf O Hf Hf O O O Hf Hf O Hf O Hf O O O O O Hf Hf O O O O O Hf O O O O Hf Hf O Hf O O O O O O O Hf Hf O In Sr Sr Sr In O In O O Sr O In O O O O O", "tags": "111110011001101000000000011101110111111111001001100110110110101100000001212111111121211212121212122122221121111111212222212221112212211122221222111111111111111111", "positions_angstrom": [[2.562, 9.817, 11.016], [5.726, 3.308, 10.585], [10.235, 9.122, 12.432], [1.443, 10.414, 10.039], [3.962, 10.466, 10.393], [8.188, 0.898, 6.815], [1.486, 5.811, 5.166], [1.872, 0.283, 14.024], [0.433, 6.783, 11.456], [5.612, 6.841, 7.162], [10.018, 4.666, 8.425], [8.314, 3.217, 10.039], [0.63, 1.374, 13.689], [2.063, 1.444, 7.786], [8.661, 9.076, 10.422], [3.98, 1.221, 5.837], [5.26, 0.381, 6.408], [0.76, 6.857, 7.481], [5.217, 0.581, 8.008], [10.128, 4.132, 5.919], [8.543, 2.496, 7.141], [6.962, 6.324, 7.961], [1.515, 7.2, 6.075], [6.756, 0.891, 6.002], [4.861, 9.972, 9.116], [1.961, 6.66, 10.974], [9.534, 2.277, 10.524], [7.423, 7.972, 16.372], [9.312, 0.175, 5.84], [3.008, 5.901, 11.91], [7.47, 5.088, 11.601], [1.264, 9.716, 15.012], [3.102, 7.544, 6.288], [-0.005, 3.045, 11.616], [4.233, 8.894, 13.937], [2.43, -0.017, 12.474], [6.242, 9.442, 9.754], [0.68, 2.907, 13.076], [3.166, 0.956, 14.782], [10.4, 1.768, 9.226], [6.645, 5.393, 9.24], [8.945, 9.908, 11.787], [1.259, 4.335, 5.879], [4.125, 8.691, 8.423], [1.811, 5.821, 9.604], [7.865, 5.227, 7.095], [2.407, 1.551, 6.155], [8.733, 6.956, 12.852], [7.414, 6.036, 12.874], [0.943, 5.465, 8.302], [9.067, 4.085, 7.174], [7.717, 9.157, 9.125], [7.92, 9.937, 13.016], [0.387, 9.993, 7.705], [10.24, 7.497, 12.724], [0.598, 7.116, 14.023], [1.448, 0.438, 5.459], [9.112, 0.945, 11.335], [5.338, 1.345, 16.261], [7.754, 7.709, 8.394], [0.125, 3.95, 14.22], [8.077, 10.421, 8.16], [6.988, 4.203, 10.338], [4.632, 1.711, 14.86], [0.643, 8.482, 5.522], [5.111, 9.277, 6.083], [0.287, 9.986, 6.082], [4.492, 8.036, 6.967], [2.027, 2.975, 5.422], [0.948, 0.635, 8.706], [1.867, 4.512, 7.382], [7.374, 4.991, 14.153], [8.231, 9.29, 22.213], [3.386, 5.676, 20.055], [4.35, 9.283, 23.699], [6.068, 5.37, 19.239], [1.832, 9.04, 18.672], [1.518, 5.709, 16.362], [0.22, 9.578, 19.683], [2.284, 4.257, 15.046], [1.007, 7.092, 19.368], [9.573, 7.789, 19.416], [0.396, 0.528, 23.31], [7.552, 5.456, 17.905], [7.116, 0.541, 21.93], [8.123, 2.112, 15.599], [3.138, 7.695, 17.832], [5.648, 0.536, 23.323], [0.011, 7.068, 15.928], [2.988, 5.774, 22.219], [5.608, 2.238, 19.017], [1.541, 9.276, 23.737], [8.469, 3.607, 18.06], [4.35, 5.777, 23.701], [9.209, 5.618, 16.471], [1.543, 5.773, 23.738], [4.309, 3.303, 14.726], [6.796, 5.789, 23.751], [1.546, 2.274, 23.737], [5.368, 9.877, 18.534], [4.4, 4.033, 21.736], [0.399, 7.526, 23.314], [4.397, 0.531, 21.738], [0.398, 4.026, 23.313], [6.979, 2.044, 17.334], [0.168, 8.388, 17.406], [4.354, 2.285, 23.692], [6.452, 6.638, 16.4], [1.971, 2.532, 18.229], [4.314, 0.572, 19.537], [2.694, 0.454, 18.13], [9.258, 0.516, 19.561], [8.857, 5.757, 19.682], [4.645, 4.009, 19.6], [9.643, 0.54, 21.726], [3.475, 4.134, 17.956], [9.648, 7.534, 21.73], [4.401, 7.525, 21.741], [9.601, 9.289, 23.684], [5.647, 4.036, 23.325], [8.234, 5.789, 22.219], [8.758, 8.067, 15.465], [7.119, 7.537, 21.933], [6.796, 2.287, 23.745], [6.793, 9.287, 23.742], [7.959, 7.656, 17.954], [9.712, 3.76, 19.593], [8.28, 9.239, 20.12], [1.87, 0.526, 21.922], [9.602, 5.784, 23.692], [8.419, 2.253, 20.196], [8.232, 2.29, 22.214], [2.986, 9.277, 22.22], [3.186, 9.343, 20.14], [2.267, 5.873, 18.368], [8.3, 0.602, 17.826], [9.645, 4.038, 21.73], [1.874, 7.524, 21.929], [7.118, 4.043, 21.935], [1.87, 4.025, 21.924], [3.156, 2.394, 20.013], [9.604, 2.286, 23.686], [5.649, 7.533, 23.328], [2.986, 2.277, 22.215], [6.122, 7.003, 13.033], [8.837, 3.95, 15.309], [4.143, 2.365, 11.83], [4.135, 9.496, 16.359], [9.382, 0.022, 15.403], [5.566, 5.013, 15.267], [2.223, 3.367, 13.111], [6.116, 9.575, 13.73], [6.563, 9.232, 15.828], [6.492, 4.041, 16.78], [5.232, 7.693, 19.524], [0.98, 4.298, 18.827], [4.02, 7.048, 13.21], [1.795, 2.842, 16.291], [0.215, 1.91, 19.015], [2.576, 8.213, 10.94], [5.453, 1.137, 13.586], [3.732, 5.782, 14.83]]}, "run_times": ["melt and quench of 2 cells with the learned potential PET-MAD, 64 runs (162 atoms): 3,182 to 5,678 s each on 4 vCPUs (AMD EPYC, Intel Xeon).", "r²SCAN relaxation, 128 runs (162 atoms): 132 to 921 s each on 16 vCPUs (AMD EPYC, Intel Xeon).", "HSE06 single point, 4 runs (162 atoms): 503 to 770 s each on 16 vCPUs (AMD EPYC)."]}